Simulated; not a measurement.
{"material": "LaAl₀.₂₅Lu₀.₇₅O₃/Ba₀.₅Sr₀.₅HfO₃ on Ba₀.₅Sr₀.₅HfO₃(001)", "family": "junctions of perovskite oxides", "design": {"substrate": "Ba0.5Sr0.5HfO3", "face": "001", "first": "LaAl0.25Lu0.75O3", "second": "Ba0.5Sr0.5HfO3"}, "junction": "LaAl₀.₂₅Lu₀.₇₅O₃/Ba₀.₅Sr₀.₅HfO₃ on Ba₀.₅Sr₀.₅HfO₃(001)", "structure": "perovskite", "substrate": "Ba₀.₅Sr₀.₅HfO₃", "face": "(001)", "method": {"program": "dft", "version": "0.2.0 for most permittivities and relaxations of superlattices", "settings": "PAW at 520 eV. Each layer is relaxed in r²SCAN as a strained bulk crystal. Its band edges are those of a dielectric-dependent hybrid, which is PBE0 with its share of exact exchange set once to the inverse of the layer's electronic permittivity in r²SCAN. r²SCAN adds the shifts from a finer k-mesh and from spin–orbit coupling. The potentials at the atoms of an r²SCAN superlattice line up the two layers, whose middles are held while the interfaces relax, and the barriers are the mean of its two interfaces'."}, "check_against_measurements": {"summary": "The barrier for holes was compared with five measured junctions (Schafranek et al., 2011; Treske et al., 2015; Baniecki et al., 2017; Kim et al., 2019; Hoffmann et al., 2026), which are too few for a verdict. Two of the five are photoemission values that their authors think 0.3 and 0.4 eV too small, and two more junctions were left out since laboratories disagree. Its mean error was 0.58 eV in a value, more than the measured values' mean size of 0.34 eV, and 0.43 eV in a change between two junctions, which beats predicting no change (0.73 eV) only through one of the five. Two barriers calculated as 1.1 eV were measured as 0.16 and 0.30 eV, and one calculated as −0.54 eV as 0.15 eV. HSE06, which hadn't been chosen beforehand, did better on the same five, with 0.37 eV in a value and 0.16 eV in a change. The barrier for electrons did worse than predicting no change, with a mean error of 1.2 eV on six junctions, whose values were derived from valence offsets and gaps, or from tunnelling fits that their authors call underestimates (Kim et al., 2017 and 2019; Cho et al., 2021). Alloys and the gaps are unchecked.", "properties": {"barrier for holes": {"bar": "missed, with too few cases, an error in a change of 0.43 eV, against a bar of 0.35 and 0.73 for predicting no change, and an error in a value of 0.58 eV, against a bar of 0.17", "least_change_taken_as_resolved": "0.75 eV"}}, "failed": {"barrier for electrons": "an error in a change of 0.83 eV, against a bar of 0.13 and 0.27 for predicting no change"}}, "warnings": "An alloy is one small ordered cell, the interfaces are undoped, and the atoms don't vibrate. Whether a layer could be grown, or would relax its strain, separate or take another structure, is untested. Each bulk layer keeps a centre of inversion, so a ferroelectric is calculated unpolarised. The superlattice's free planes can polarise. In five junctions with a titanate, barring their moves in the plane changed the r²SCAN line-up by up to 0.05 eV. Relaxed in the DFT code's r²SCAN, eleven alloys' lattice constants lay from 0.1% below to 0.8% above the interpolated ones, so an alloy's strains can be out by that much. Two B cations in equal amounts are in rock-salt order, whose gap may be far from a random alloy's. The layers share an AO plane at one interface and a BO₂ plane at the other, and the barriers are the mean of the two. Those planes leave no charge even where the cations' valences differ, so any electron gas is left out.", "definitions": "The barrier for electrons is the second layer's conduction edge less the first's, and that for holes is the first's valence edge less the second's. Of the four methods, the last is the result, and the only one that the check against measurements speaks of. The substrate only sets the lattice in the plane. Strain is positive under tension, against a lattice that in an alloy is interpolated linearly between calculated ones.", "barriers_from_the_first_layer_into_the_second_eV": {"r²SCAN": {"electrons": -0.853, "holes": 0.838}, "HSE06": {"electrons": -1.119, "holes": 0.56}, "dielectric-dependent hybrid": {"electrons": -1.087, "holes": 0.631}, "that hybrid with spin–orbit coupling": {"electrons": -1.155, "holes": 0.833}}, "calculated_alignment": "staggered (type II)", "layers": [{"material": "LaAl₀.₂₅Lu₀.₇₅O₃", "is_an_ordered_model_of_an_alloy": true, "strains_along_the_cell_vectors_in_the_plane_percent": [1.16, 1.16], "principal_strains_in_the_plane_percent": [1.16, 1.16], "strain_along_the_growth_percent": -0.26, "mean_bonds_A": {"Al–O": 1.997, "Lu–O": 2.201}, "warning": "The spin–orbit shift of a valence edge with Lu 4f in it is r²SCAN's, and is too large. In LaLuO₃ the DFT code gives 0.21 eV in r²SCAN, and 0.04 eV in the hybrid itself.", "mean_B_O_B_angles_degrees": {"in the plane": 147.5, "across the plane": 144.4}, "electronic_permittivity_r2scan": 4.38, "share_of_exact_exchange": 0.228, "orbitals_of_the_edges_r2scan": {"valence": {"O 2p": 0.699, "Lu 5p": 0.007, "Lu 4f": 0.276, "La 5d": 0.011}, "conduction": {"O 2p": 0.027, "Lu 5d": 0.236, "La 5d": 0.177, "La 4f": 0.549}}, "gap_eV": {"r²SCAN": 4.432, "HSE06": 5.983, "dielectric-dependent hybrid": 6.513, "that hybrid with spin–orbit coupling": 6.322}, "structure_before_relaxing_A": {"symbols": ["O", "O", "O", "O", "O", "O", "O", "O", "O", "O", "O", "O", "Al", "Lu", "Lu", "Lu", "La", "La", "La", "La"], "cell": [[5.844, 0.0, 0.0], [0.0, 5.844, 0.0], [0.0, 0.0, 8.11367]], "positions": [[1.3149, 1.6071, -0.20284], [4.2369, 1.3149, 0.20284], [1.6071, 4.5291, -0.20284], [4.5291, 4.2369, 0.20284], [0.292203, 0.0, 2.028418], [2.629797, 2.922, 2.028418], [1.3149, 1.6071, 4.259675], [4.2369, 1.3149, 3.853996], [1.6071, 4.5291, 4.259675], [4.5291, 4.2369, 3.853996], [-0.292203, 0.0, 6.085253], [3.214203, 2.922, 6.085253], [0.0, 0.0, 0.0], [2.922, 2.922, 0.0], [0.0, 0.0, 4.056835], [2.922, 2.922, 4.056835], [2.922, 0.0, 2.028418], [0.0, 2.922, 2.028418], [2.922, 0.0, 6.085253], [0.0, 2.922, 6.085253]]}, "structure_after_relaxing_A": {"symbols": ["O", "O", "O", "O", "O", "O", "O", "O", "O", "O", "O", "O", "Al", "Lu", "Lu", "Lu", "La", "La", "La", "La"], "cell": [[5.844, 0.0, 0.0], [0.0, 5.844, 0.0], [0.013283, -0.068853, 8.148918]], "positions": [[1.174594, 1.532231, 7.745571], [4.271966, 1.1596, 0.409275], [1.585317, 4.615548, 7.739643], [4.682689, 4.242917, 0.403347], [0.580009, 0.177593, 1.880805], [2.276201, 3.156131, 2.027442], [1.108617, 1.782197, 4.535876], [4.036813, 1.069162, 3.563242], [1.82047, 4.705986, 4.585676], [4.748666, 3.992951, 3.613042], [5.277274, -0.246446, 6.268113], [3.581082, 2.619017, 6.121476], [-0.0, -0.0, -0.0], [2.922, 2.922, -0.0], [0.006641, -0.034426, 4.074459], [2.928641, 2.887574, 4.074459], [2.976265, -0.236477, 1.951705], [-0.044384, 2.637281, 1.958651], [2.881018, 0.167624, 6.197213], [0.057667, 3.137866, 6.190267]]}}, {"material": "Ba₀.₅Sr₀.₅HfO₃", "is_an_ordered_model_of_an_alloy": true, "strains_along_the_cell_vectors_in_the_plane_percent": [0.0, 0.0], "principal_strains_in_the_plane_percent": [0.0, 0.0], "strain_along_the_growth_percent": 0.06, "mean_bonds_A": {"Hf–O": 2.083}, "mean_B_O_B_angles_degrees": {"in the plane": 167.6, "across the plane": 164.3}, "electronic_permittivity_r2scan": 4.21, "share_of_exact_exchange": 0.237, "orbitals_of_the_edges_r2scan": {"valence": {"O 2p": 0.997}, "conduction": {"O 2p": 0.016, "Hf 5d": 0.984}}, "gap_eV": {"r²SCAN": 4.418, "HSE06": 5.423, "dielectric-dependent hybrid": 6.058, "that hybrid with spin–orbit coupling": 6.0}, "structure_before_relaxing_A": {"symbols": ["O", "O", "O", "O", "O", "O", "O", "O", "O", "O", "O", "O", "Hf", "Hf", "Hf", "Hf", "Ba", "Sr", "Ba", "Sr"], "cell": [[5.844, 0.0, 0.0], [0.0, 5.844, 0.0], [0.0, 0.0, 8.264]], "positions": [[1.3149, 1.6071, -0.206617], [4.2369, 1.3149, 0.206617], [1.6071, 4.5291, -0.206617], [4.5291, 4.2369, 0.206617], [0.292177, 0.0, 2.066], [2.629823, 2.922, 2.066], [1.3149, 1.6071, 4.338617], [4.2369, 1.3149, 3.925383], [1.6071, 4.5291, 4.338617], [4.5291, 4.2369, 3.925383], [-0.292177, 0.0, 6.198], [3.214177, 2.922, 6.198], [0.0, 0.0, 0.0], [2.922, 2.922, 0.0], [0.0, 0.0, 4.132], [2.922, 2.922, 4.132], [2.922, 0.0, 2.066], [0.0, 2.922, 2.066], [2.922, 0.0, 6.198], [0.0, 2.922, 6.198]]}, "structure_after_relaxing_A": {"symbols": ["O", "O", "O", "O", "O", "O", "O", "O", "O", "O", "O", "O", "Hf", "Hf", "Hf", "Hf", "Ba", "Sr", "Ba", "Sr"], "cell": [[5.844, 0.0, 0.0], [0.0, 5.844, 0.0], [0.0, 0.0, 8.269036]], "positions": [[1.339058, 1.582951, 7.994732], [4.294497, 1.372496, 0.001668], [1.549503, 4.471504, 8.267368], [4.504942, 4.261049, 0.274304], [0.161336, 0.234651, 2.067259], [2.685296, 2.762743, 2.067259], [1.339058, 1.582951, 4.408822], [4.294497, 1.372496, 4.13285], [1.549503, 4.471504, 4.136186], [4.504942, 4.261049, 3.860214], [5.682664, -0.234651, 6.201777], [3.158704, 3.081257, 6.201777], [-0.0, -0.0, 0.0], [2.922, 2.922, 0.0], [-0.0, -0.0, 4.134518], [2.922, 2.922, 4.134518], [2.949366, -0.027577, 2.067259], [0.038569, 2.882416, 2.067259], [2.894634, 0.027577, 6.201777], [-0.038569, 2.961584, 6.201777]]}}], "superlattice": {"thicknesses_A": {"Ba₀.₅Sr₀.₅HfO₃": 22.7, "LaAl₀.₂₅Lu₀.₇₅O₃": 26.5}, "atoms_held": [1, 3, 6, 8, 11, 14, 17, 20, 23, 26, 29, 31, 34, 36, 39, 42, 45, 48, 51, 53, 56, 59, 63, 66, 70, 73, 76, 79, 82, 85, 89, 92, 95, 98, 102, 105, 108, 111, 115, 118], "structure_before_relaxing_A": {"symbols": ["O", "O", "O", "O", "O", "O", "O", "O", "O", "O", "O", "O", "O", "O", "O", "O", "O", "O", "O", "O", "O", "O", "O", "O", "O", "O", "O", "O", "O", "O", "O", "O", "O", "Hf", "Hf", "Hf", "Hf", "Hf", "Hf", "Hf", "Hf", "Hf", "Hf", "Hf", "Ba", "Ba", "Ba", "Sr", "Sr", "Sr", "Ba", "Ba", "Sr", "Sr", "Sr", "O", "O", "O", "O", "O", "O", "O", "O", "O", "O", "O", "O", "O", "O", "O", "O", "O", "O", "O", "O", "O", "O", "O", "O", "O", "O", "O", "O", "O", "O", "O", "O", "O", "O", "O", "O", "O", "O", "O", "Al", "Al", "Al", "Lu", "Lu", "Lu", "Lu", "Lu", "Lu", "Lu", "Lu", "Lu", "Lu", "La", "La", "La", "La", "La", "La", "La", "La", "La", "La", "La", "La", "La"], "cell": [[5.844, 0.0, 0.0], [0.0, 5.844, 0.0], [0.04317, -0.223772, 49.223832]], "positions": [[1.382228, 1.359179, 48.949528], [1.339058, 1.582951, 7.994732], [1.339058, 1.582951, 16.263768], [4.294497, 1.372496, 8.270704], [4.294497, 1.372496, 16.53974], [1.592673, 4.247732, 49.222165], [1.549503, 4.471504, 8.267368], [1.549503, 4.471504, 16.536404], [4.504942, 4.261049, 8.54334], [4.504942, 4.261049, 16.812376], [0.161336, 0.234651, 2.067259], [0.161336, 0.234651, 10.336295], [0.161336, 0.234651, 18.605331], [2.685296, 2.762743, 2.067259], [2.685296, 2.762743, 10.336295], [2.685296, 2.762743, 18.605331], [1.339058, 1.582951, 4.408822], [1.339058, 1.582951, 12.677858], [1.339058, 1.582951, 20.946894], [4.294497, 1.372496, 4.13285], [4.294497, 1.372496, 12.401886], [4.294497, 1.372496, 20.670922], [1.549503, 4.471504, 4.136186], [1.549503, 4.471504, 12.405222], [1.549503, 4.471504, 20.674258], [4.504942, 4.261049, 3.860214], [4.504942, 4.261049, 12.12925], [4.504942, 4.261049, 20.398286], [5.682664, 5.609349, 6.201777], [5.682664, 5.609349, 14.470813], [3.158704, 3.081257, 6.201777], [3.158704, 3.081257, 14.470813], [3.158704, 3.081257, 22.739849], [0.0, 0.0, -0.0], [5.844, 0.0, 8.269036], [5.844, 0.0, 16.538072], [2.922, 2.922, 8.269036], [2.922, 2.922, 16.538072], [5.844, 0.0, 4.134518], [5.844, 0.0, 12.403554], [5.844, 0.0, 20.67259], [2.922, 2.922, 4.134518], [2.922, 2.922, 12.403554], [2.922, 2.922, 20.67259], [2.949366, 5.816423, 2.067259], [2.949366, -0.027577, 10.336295], [2.949366, -0.027577, 18.605331], [0.038569, 2.882416, 2.067259], [0.038569, 2.882416, 10.336295], [0.038569, 2.882416, 18.605331], [2.894634, 0.027577, 6.201777], [2.894634, 0.027577, 14.470813], [5.805431, 2.961584, 6.201777], [5.805431, 2.961584, 14.470813], [5.805431, 2.961584, 22.739849], [1.164632, 1.58387, 24.373731], [1.177915, 1.515017, 32.52265], [1.191198, 1.446164, 40.671567], [4.275287, 1.142386, 25.186354], [4.28857, 1.073533, 33.335271], [4.301853, 1.00468, 41.48419], [4.271966, 1.1596, 0.409275], [1.575355, 4.667187, 24.367803], [1.588638, 4.598334, 32.516721], [1.601921, 4.529481, 40.66564], [4.68601, 4.225703, 25.180426], [4.699293, 4.15685, 33.329343], [4.712576, 4.087997, 41.478262], [4.682689, 4.242917, 0.403347], [0.58333, 0.160379, 26.657883], [0.596613, 0.091526, 34.806802], [0.609896, 0.022673, 42.95572], [2.279522, 3.138917, 26.80452], [2.292805, 3.070064, 34.953438], [2.306088, 3.001211, 43.102356], [1.111938, 1.764983, 29.312954], [1.125221, 1.69613, 37.461872], [1.138504, 1.627277, 45.61079], [4.040134, 1.051948, 28.34032], [4.053417, 0.983095, 36.489238], [4.0667, 0.914242, 44.638156], [1.823791, 4.688772, 29.362754], [1.837074, 4.619919, 37.511672], [1.850357, 4.551066, 45.66059], [4.751987, 3.975737, 28.39012], [4.76527, 3.906884, 36.539038], [4.778553, 3.838031, 44.687956], [5.267312, 5.649193, 22.896273], [5.280595, 5.58034, 31.045191], [5.293878, 5.511487, 39.194109], [5.307161, 5.442634, 47.343028], [3.584403, 2.601803, 30.898554], [3.597686, 2.53295, 39.047472], [3.610969, 2.464097, 47.196391], [5.847321, -0.017214, 24.777078], [5.860604, -0.086067, 32.925996], [5.873887, -0.15492, 41.074914], [2.925321, 2.904786, 24.777078], [2.938604, 2.835933, 32.925996], [2.951887, 2.76708, 41.074914], [2.922, 2.922, -0.0], [5.853962, -0.05164, 28.851537], [5.867245, -0.120493, 37.000456], [5.880528, -0.189346, 45.149373], [2.931962, 2.87036, 28.851537], [2.945245, 2.801507, 37.000456], [2.958528, 2.732654, 45.149373], [2.979586, 5.590309, 26.728783], [2.992869, 5.521456, 34.877702], [3.006152, 5.452603, 43.026619], [5.802937, 2.620067, 26.735729], [5.81622, 2.551214, 34.884647], [5.829503, 2.482361, 43.033566], [2.871056, 0.219263, 22.825373], [2.884339, 0.15041, 30.974291], [2.897622, 0.081557, 39.12321], [2.910905, 0.012704, 47.272127], [0.060988, 3.120652, 30.967346], [0.074271, 3.051799, 39.116263], [0.087554, 2.982946, 47.265181]]}, "structure_after_relaxing_A": {"symbols": ["O", "O", "O", "O", "O", "O", "O", "O", "O", "O", "O", "O", "O", "O", "O", "O", "O", "O", "O", "O", "O", "O", "O", "O", "O", "O", "O", "O", "O", "O", "O", "O", "O", "Hf", "Hf", "Hf", "Hf", "Hf", "Hf", "Hf", "Hf", "Hf", "Hf", "Hf", "Ba", "Ba", "Ba", "Sr", "Sr", "Sr", "Ba", "Ba", "Sr", "Sr", "Sr", "O", "O", "O", "O", "O", "O", "O", "O", "O", "O", "O", "O", "O", "O", "O", "O", "O", "O", "O", "O", "O", "O", "O", "O", "O", "O", "O", "O", "O", "O", "O", "O", "O", "O", "O", "O", "O", "O", "O", "Al", "Al", "Al", "Lu", "Lu", "Lu", "Lu", "Lu", "Lu", "Lu", "Lu", "Lu", "Lu", "La", "La", "La", "La", "La", "La", "La", "La", "La", "La", "La", "La", "La"], "cell": [[5.844, 0.0, 0.0], [0.0, 5.844, 0.0], [0.04317, -0.223772, 49.223832]], "positions": [[1.24474, 1.430331, 48.767101], [1.339058, 1.582951, 7.994732], [1.342928, 1.561435, 16.282293], [4.294497, 1.372496, 8.270704], [4.309469, 1.385881, 16.626313], [1.721291, 4.466285, 48.792697], [1.549503, 4.471504, 8.267368], [1.531754, 4.45048, 16.467677], [4.504942, 4.261049, 8.54334], [4.484472, 4.260875, 16.813546], [0.261499, 0.18581, 2.08186], [0.161336, 0.234651, 10.336295], [0.242053, 0.134919, 18.636679], [2.539902, 2.854408, 2.149932], [2.685296, 2.762743, 10.336295], [2.587623, 2.859232, 18.619184], [1.36861, 1.525248, 4.461615], [1.339058, 1.582951, 12.677858], [1.368475, 1.572542, 21.019775], [4.335619, 1.420191, 4.073225], [4.294497, 1.372496, 12.401886], [4.255345, 1.298438, 20.490786], [1.466623, 4.406452, 4.276985], [1.549503, 4.471504, 12.405222], [1.682728, 4.577052, 21.015493], [4.439369, 4.309887, 3.894174], [4.504942, 4.261049, 12.12925], [4.603926, 4.189188, 20.392661], [5.636928, 5.635659, 6.218599], [5.682664, 5.609349, 14.470813], [3.186883, 3.063451, 6.2248], [3.158704, 3.081257, 14.470813], [3.381844, 2.758368, 22.65211], [-0.041888, 0.023218, 0.016811], [5.844, 0.0, 8.269036], [5.84539, -0.026263, 16.559934], [2.922, 2.922, 8.269036], [2.902373, 2.919091, 16.540798], [5.839021, -0.01392, 4.163642], [5.844, 0.0, 12.403554], [5.83083, 0.010174, 20.754784], [2.896436, 2.917662, 4.162946], [2.922, 2.922, 12.403554], [2.963368, 2.938382, 20.680241], [2.931381, 5.799408, 2.127309], [2.949366, -0.027577, 10.336295], [2.939654, -0.048802, 18.617348], [0.008572, 2.838256, 2.227435], [0.038569, 2.882416, 10.336295], [-0.007994, 2.813147, 18.562248], [2.899913, 0.020029, 6.222086], [2.894634, 0.027577, 14.470813], [5.808076, 2.964583, 6.229764], [5.805431, 2.961584, 14.470813], [5.88473, 3.084411, 22.796755], [1.263926, 1.519253, 24.372426], [1.177915, 1.515017, 32.52265], [1.191326, 1.445303, 40.654386], [4.316485, 1.167679, 25.058499], [4.28857, 1.073533, 33.335271], [4.300565, 1.003935, 41.465787], [4.119905, 1.115685, 0.171089], [1.624711, 4.700275, 24.334676], [1.588638, 4.598334, 32.516721], [1.599232, 4.523829, 40.651801], [4.705765, 4.268327, 25.095191], [4.699293, 4.15685, 33.329343], [4.705877, 4.087202, 41.456249], [4.807482, 4.083043, 0.34403], [0.589155, 0.166958, 26.634858], [0.596613, 0.091526, 34.806802], [0.614191, 0.016274, 42.908791], [2.286903, 3.169447, 26.765756], [2.292805, 3.070064, 34.953438], [2.294494, 2.996405, 43.080049], [1.13176, 1.763937, 29.30501], [1.125221, 1.69613, 37.461872], [1.172227, 1.587492, 45.599812], [4.059405, 1.08112, 28.264997], [4.053417, 0.983095, 36.489238], [4.077704, 0.92023, 44.611078], [1.81794, 4.688385, 29.36084], [1.837074, 4.619919, 37.511672], [1.84279, 4.541025, 45.6107], [4.761007, 3.986588, 28.340534], [4.76527, 3.906884, 36.539038], [4.770612, 3.838349, 44.604905], [5.38092, 5.744155, 22.779686], [5.274881, 5.58203, 31.029634], [5.293878, 5.511487, 39.194109], [5.289273, 5.392963, 47.201029], [3.586865, 2.608232, 30.882857], [3.597686, 2.53295, 39.047472], [3.618849, 2.506476, 47.168383], [5.912044, -0.018257, 24.73142], [5.860604, -0.086067, 32.925996], [5.875353, -0.156612, 41.050452], [2.927302, 2.927959, 24.728309], [2.938604, 2.835933, 32.925996], [2.948236, 2.766043, 41.061131], [2.972909, 2.97254, 0.040923], [5.858087, -0.040334, 28.820594], [5.867245, -0.120493, 37.000456], [5.895006, -0.208813, 45.060201], [2.940327, 2.886083, 28.821882], [2.945245, 2.801507, 37.000456], [2.965317, 2.746477, 45.121741], [2.993821, 5.622198, 26.654376], [2.992869, 5.521456, 34.877702], [3.016094, 5.447336, 43.002782], [5.810642, 2.640174, 26.67716], [5.81622, 2.551214, 34.884647], [5.828364, 2.480429, 42.987541], [2.882818, 0.21064, 22.81779], [2.873949, 0.156776, 30.964797], [2.897622, 0.081557, 39.12321], [2.913654, 0.078276, 47.198923], [0.06851, 3.128247, 30.9506], [0.074271, 3.051799, 39.116263], [0.093404, 2.953118, 47.218273]]}}, "run_times": ["r²SCAN relaxation of a strained layer in the DFT code, 4 runs (20 atoms): 79 to 240 s each on 16 vCPUs (AMD EPYC, Intel Xeon).", "r²SCAN bands and permittivity of a strained layer in the DFT code, 2 runs (20 atoms): 123 to 291 s each on 16 vCPUs (AMD EPYC, Intel Xeon).", "r²SCAN, HSE06, dielectric-dependent hybrid and spin–orbit levels of a strained layer in the DFT code, 2 runs (20 atoms): 259 to 284 s each on 16 vCPUs (AMD EPYC).", "r²SCAN relaxation of the superlattice (120 atoms): 976 s on 16 vCPUs (Intel Xeon)."]}